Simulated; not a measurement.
{"formula": "CdZnTeSe", "space_group": "R3m", "property": "large polarons", "method": {"name": "r²SCAN+rVV10, by Fröhlich's model and Feynman's solution of it, from the band masses, the Born charges and the vibrations at Γ, with the response to a field in r²SCAN", "program": "dft", "known_error": "In our tests on six simple semiconductors and halides, the electrons' coupling lay within 20% of the value that follows from measurements in five (listed by Devreese, arXiv:cond-mat/0004497) and was half of it in CuCl (whose measured phonon we took from memory), and holes, edges of d or f bands and compounds of Pb, Bi or Po weren't tested."}, "notes": ["Spin–orbit coupling is left out. Where an edge is made of the levels of Te or Se, other than s levels, it can change that carrier's mass severalfold, and the other values change with the mass.", "Masses are in electron masses, at the polar phonons' energy from each band edge, and α is the Fröhlich coupling. The model leaves out short-range forces, which can trap a carrier whatever its α.", "The remaining notes are on the crystal's structure and ground state.", "The ground state's two gaps alone don't show whether spin–orbit coupling has inverted the bands.", "With spin–orbit coupling a gap in r²SCAN+rVV10 is usually too narrow, unless the bands are inverted, so it needn't be nearer the real one than the gap without."], "caution": "Some of these results are doubtful; see the notes after them.", "values": {"electron_frohlich_coupling": 0.302, "electron_polaron_binding_meV": 7.2, "electron_polaron_mass_m_e": 0.095, "hole_frohlich_coupling": 0.695, "hole_polaron_binding_meV": 17, "hole_polaron_mass_m_e": 0.61, "mean_longitudinal_polar_phonon_meV": 24}, "structure": {"cell": {"a": 4.278, "c": 21.39}, "sites": [["Cd", "3a", 0, 0, 0], ["Zn", "3a", 0, 0, 0.4873], ["Te", "3a", 0, 0, 0.6099], ["Se", "3a", 0, 0, 0.1226]], "relaxed_in": "r²SCAN+rVV10", "starting_structure": "a calculated one from the Alexandria database"}, "ground_state": {"method": "r²SCAN+rVV10", "program": "dft", "energy_above_hull_meV_per_atom": 105, "magnetic_order": "none"}, "notes_on_the_results": {"notes": ["ε∞ is 7.71 and ε₀ is 11.4, and 1/ε∞ − 1/ε₀, as a mean over directions, is 0.0418. The longitudinal polar modes that screen most lie between 22 and 26 meV.", "Electrons, at Γ: the conductivity mass is 0.090, and α uses ⟨√m⟩² = 0.091. Summed over the polar modes, α is 0.30, and with a mean phonon of 24 meV the length √(ħ/2mω) is 42.0 Å. The polaron is bound by 7.2 meV, and its mass is 0.095.", "Holes, at Γ: the conductivity mass is 0.53, and α uses ⟨√m⟩² = 0.50, over 2 bands. Summed over the polar modes, α is 0.70, and with a mean phonon of 24 meV the length √(ħ/2mω) is 17.9 Å. The polaron is bound by 16.8 meV, and its mass is 0.61. With the band's anisotropy, the coupling is taken to add to the polaron's mass as α = 0.82 would in a round band. By direction and band, the masses run from about 0.072 to 4.0 or more, so one mass stands for them only roughly.", "With so narrow a calculated gap, ε∞ and a light band's mass can be far off, and the polarons' values with them.", "Spin–orbit coupling more than halves the gap in r²SCAN+rVV10, so these values, which leave it out, may be far off.", "The remaining notes are on the crystal's structure and ground state.", "In r²SCAN+rVV10, a gap as narrow as this crystal's is often half the real one, or less."]}, "run_times": {"this_property": ["r²SCAN+rVV10 finite-difference Γ-point phonons with their ground state (4 atoms, 392 k-points): 56 s on 16 vCPUs (Intel Xeon).", "r²SCAN DFPT permittivity and Born charges with their ground state (4 atoms, 392 k-points, further k-points of its own for the field's response): 23 s on 16 vCPUs (Intel Xeon).", "r²SCAN+rVV10 single point with band energies (4 atoms, 242 k-points, bands at 56 k-points): 16 s on 4 vCPUs (Intel Xeon).", "Together these used 22 vCPU-minutes."]}}